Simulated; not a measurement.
{"series": "Capture at the levels of C_Al–C_O in α-Al₂O₃", "what_changes": "the charge", "about": "These values are gathered from the members' own records, and the series may have further members that aren't given here. A pair of members is compared in the methods that have both. The methods disagree on it if two put it in opposite orders, each by more than any stated margin, and it's otherwise too close to tell if one is within that margin. Signs are counted likewise. A percentage is null where the mean size is within the margin. Agreement between methods doesn't show that they're right.", "quantities": [{"quantity": "the level above the valence band, in eV", "methods_and_checks": ["DFT, in supercells of 120 to 224 sites, with the screened hybrid HSE06, r²SCAN with 1/ε∞ of exact exchange (DD-r²SCAN), the middle-range hybrid HISS and plain r²SCAN. Each has its own band edges and its own curves, along the line between the two charges' minima. A small v is a vacancy. HSE06's levels passed their lab check, missing 55 measured ones, mostly in Si, Ge and GaN, by 0.13 eV on average (10% of the gap), while HISS's and r²SCAN's failed it. HSE06's differences within a host missed by 0.14 eV, nearly their own mean size, its only three in oxides were about 0.4 eV too shallow, and no gate oxide or silicon nitride was checked."], "members": [{"member": "(+2/+1)", "note": "+2 is never the stable charge. +1 is never the stable charge. Its own record has further notes. In C_Al–C_O(+2), C has left its site.", "HSE06": 2.73, "DD-r²SCAN": 3.89, "HISS": 3.4, "r²SCAN": 1.97}, {"member": "(+1/0)", "note": "+1 is never the stable charge. Its own record has further notes.", "HSE06": 2.95, "DD-r²SCAN": 3.75, "HISS": 3.49, "r²SCAN": 1.92}, {"member": "(0/-1)", "HSE06": 3.51, "DD-r²SCAN": 4.7, "HISS": 4.22, "r²SCAN": 2.79}], "agreement": {"margin": 0.03, "all methods": {"on_each_member's_sign": {"agree": 3, "disagree": 0}}, "DD-r²SCAN against HSE06": {"on_each_member's_sign": {"agree": 3, "disagree": 0}, "mean_difference": 1.05, "mean_absolute_difference_as_percent_of_the_mean_size": 34.3, "mean_absolute_difference_in_changes_between_members_as_percent_of_their_mean_size": 50.0}, "HISS against HSE06": {"on_each_member's_sign": {"agree": 3, "disagree": 0}, "on_each_pair's_order": {"agree": 3, "disagree": 0}, "mean_difference": 0.64, "mean_absolute_difference_as_percent_of_the_mean_size": 20.9, "mean_absolute_difference_in_changes_between_members_as_percent_of_their_mean_size": 21.8}, "r²SCAN against HSE06": {"on_each_member's_sign": {"agree": 3, "disagree": 0}, "mean_difference": -0.837, "mean_absolute_difference_as_percent_of_the_mean_size": 27.3, "mean_absolute_difference_in_changes_between_members_as_percent_of_their_mean_size": 39.7}}}, {"quantity": "the mean of the two charges' relaxation energies, in eV", "methods_and_checks": ["DFT, in supercells of 120 to 224 sites, with the screened hybrid HSE06, r²SCAN with 1/ε∞ of exact exchange (DD-r²SCAN), the middle-range hybrid HISS and plain r²SCAN. Each has its own band edges and its own curves, along the line between the two charges' minima. A small v is a vacancy. These missed their lab check: 20 in HSE06, mostly in GaN, were too large by 0.17 eV on average (53% of their mean), as an offset and not a factor, though changes within a host were good to 28%."], "members": [{"member": "(+2/+1)", "note": "+2 is never the stable charge. +1 is never the stable charge. Its own record has further notes. In C_Al–C_O(+2), C has left its site.", "HSE06": 1.52, "DD-r²SCAN": 1.63, "HISS": 1.63, "r²SCAN": 1.48}, {"member": "(+1/0)", "note": "+1 is never the stable charge. Its own record has further notes.", "HSE06": 2.77, "DD-r²SCAN": 2.93, "HISS": 2.94, "r²SCAN": 2.57}, {"member": "(0/-1)", "HSE06": 1.41, "DD-r²SCAN": 1.51, "HISS": 1.51, "r²SCAN": 1.38}], "agreement": {"margin": 0.03, "all methods": {"on_each_member's_sign": {"agree": 3, "disagree": 0}, "on_each_pair's_order": {"agree": 3, "disagree": 0}}, "DD-r²SCAN against HSE06": {"on_each_member's_sign": {"agree": 3, "disagree": 0}, "on_each_pair's_order": {"agree": 3, "disagree": 0}, "mean_difference": 0.123, "mean_absolute_difference_as_percent_of_the_mean_size": 6.5, "mean_absolute_difference_in_changes_between_members_as_percent_of_their_mean_size": 4.4}, "HISS against HSE06": {"on_each_member's_sign": {"agree": 3, "disagree": 0}, "on_each_pair's_order": {"agree": 3, "disagree": 0}, "mean_difference": 0.127, "mean_absolute_difference_as_percent_of_the_mean_size": 6.7, "mean_absolute_difference_in_changes_between_members_as_percent_of_their_mean_size": 5.1}, "r²SCAN against HSE06": {"on_each_member's_sign": {"agree": 3, "disagree": 0}, "on_each_pair's_order": {"agree": 3, "disagree": 0}, "mean_difference": -0.09, "mean_absolute_difference_as_percent_of_the_mean_size": 4.7, "mean_absolute_difference_in_changes_between_members_as_percent_of_their_mean_size": 12.5}}}, {"quantity": "the classical barrier to capturing an electron, in eV, where the level is in the gap and the curves give one under 2.5", "methods_and_checks": ["DFT, in supercells of 120 to 224 sites, with the screened hybrid HSE06, r²SCAN with 1/ε∞ of exact exchange (DD-r²SCAN), the middle-range hybrid HISS and plain r²SCAN. Each has its own band edges and its own curves, along the line between the two charges' minima. A small v is a vacancy. These missed their lab check: half of 16 in HSE06 were 0.12 to 2.3 eV where the measured activation energy is under 0.09, so a high one doesn't show that the real capture is slow."], "members": [{"member": "(+2/+1)", "note": "+2 is never the stable charge. +1 is never the stable charge. Its own record has further notes. In C_Al–C_O(+2), C has left its site. HSE06's is over 2.5."}, {"member": "(+1/0)", "note": "+1 is never the stable charge. Its own record has further notes. In HSE06 and r²SCAN the carrier moves to other atoms on the way to the conduction band, and the curves follow it."}, {"member": "(0/-1)"}]}, {"quantity": "the classical barrier to capturing a hole, in eV, where the level is in the gap and the curves give one under 2.5", "methods_and_checks": ["DFT, in supercells of 120 to 224 sites, with the screened hybrid HSE06, r²SCAN with 1/ε∞ of exact exchange (DD-r²SCAN), the middle-range hybrid HISS and plain r²SCAN. Each has its own band edges and its own curves, along the line between the two charges' minima. A small v is a vacancy. These missed their lab check: half of 16 in HSE06 were 0.12 to 2.3 eV where the measured activation energy is under 0.09, so a high one doesn't show that the real capture is slow."], "members": [{"member": "(+2/+1)", "note": "+2 is never the stable charge. +1 is never the stable charge. Its own record has further notes. In C_Al–C_O(+2), C has left its site.", "r²SCAN": 0.06}, {"member": "(+1/0)", "note": "+1 is never the stable charge. Its own record has further notes.", "r²SCAN": 0.01}, {"member": "(0/-1)", "note": "r²SCAN's rests on an extended curve."}]}]}